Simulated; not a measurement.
{"formula": "Bi4CoAl7O18", "space_group": "P2", "property": "surface energy and band edges", "of": {"face": "(1 0 -1)", "terminations": ["2 O, with Al at 0.16 Å beneath it as cut", "2 O, with Bi2Al2O2 at 0.93 Å beneath it as cut"]}, "method": {"name": "r²SCAN+U (U = 2.3 eV on Co) on a slab", "program": "dft"}, "notes": ["The slab's two sides differ, so its energy and stress are their means, and any pair of numbers is in the order of the terminations.", "With a U, the d or f electrons at a face may have several states, and no other was sought.", "The slab is bare and stoichiometric. A learned potential (PET-OMat) chose its cut.", "The values leave out spin–orbit coupling.", "The remaining notes are on the crystal's structure and ground state.", "In a compound of low-spin Fe, Co or Ni without moments, the gap in r²SCAN+U can be too wide as well as too narrow.", "With spin–orbit coupling a gap in r²SCAN+U is usually too narrow, so it needn't be nearer the real one than the gap without."], "caution": "Some of these results are doubtful; see the notes after them.", "structure": {"cell": {"a": 7.73, "b": 5.703, "c": 8.107, "beta": 90.05}, "sites": [["Bi", "2e", 0.1688, 0, 0.6659], ["Bi", "2e", 0.3299, 0.0018, 0.1652], ["Co", "1a", 0, 0.7473, 0], ["Al", "1a", 0, 0.2658, 0], ["Al", "1d", 0.5, 0.2623, 0.5], ["Al", "1d", 0.5, 0.7411, 0.5], ["Al", "2e", 0.1483, 0.501, 0.338], ["Al", "2e", 0.3516, 0.5025, 0.8383], ["O", "1b", 0, 0.5035, 0.5], ["O", "1c", 0.5, 0.5027, 0], ["O", "2e", 0.1259, 0.7523, 0.2069], ["O", "2e", 0.1272, 0.252, 0.2068], ["O", "2e", 0.1379, 0.4982, 0.9126], ["O", "2e", 0.1429, 0.0056, 0.9315], ["O", "2e", 0.3577, 0.0012, 0.4311], ["O", "2e", 0.3624, 0.502, 0.4127], ["O", "2e", 0.372, 0.2526, 0.7063], ["O", "2e", 0.3729, 0.7512, 0.7064]], "relaxed_in": "r²SCAN+U (U = 2.3 eV on Co)", "starting_structure": "a guess, made by putting other elements into another crystal's structure, and relaxing or resizing it with learned potentials", "slab": {"atoms": 90, "thickness_A": 16.8, "surface_cell": {"a": 5.7, "b": 11.2, "gamma": 90.0}}}, "values": {"mean_surface_energy_J_per_m2": null, "ionisation_energy_eV": null, "electron_affinity_eV": null}, "ground_state": {"method": "r²SCAN+U", "program": "dft", "energy_above_hull_meV_per_atom": 7, "magnetic_order": "none"}, "notes_on_the_results": {"notes": ["As cut, the slab has an electric field inside, from a polar cut or from charge that passes between its sides, and it wasn't relaxed. Another termination of this face needn't have one. Such a field tilts a slab's levels, and makes its energy depend on its thickness. So its figures are unreliable, and none is given as a value.", "The cut breaks 6.3 Al–O (1.74 to 1.94 Å) and 3.1 Bi–O (2.16 to 2.40 Å) bonds per nm², besides 6.3 Bi–O (2.87 to 2.90 Å) contacts, for the two new faces together."], "on_the_method": {"known_error": "None applies, since it gives no value."}}, "run_times": {"this_property": ["The learned potential PET-OMat, first guess at the structure, which DFT may not use (30 atoms): 10 s on 4 vCPUs (AMD EPYC).", "The learned potential PET-OMat, screening and relaxations of candidate slabs, 4 runs (at most 128 atoms): from 3.1 min (1 face) to 22 min (15 faces) on 16 vCPUs, summing to 39 min.", "r²SCAN+U single point, 14 runs: from 11 s (60 atoms, 6 k-points, cell with vacuum) to 5.7 min (90 atoms, 49 k-points, cell with vacuum) on 16 vCPUs, summing to 17 min.", "r²SCAN+U single point, 4 runs (30 atoms): from 27 s (36 k-points) to 39 s (48 k-points) on 4 vCPUs (Intel Xeon), summing to 2.3 min.", "r²SCAN+U relaxation in a fixed cell, 4 runs (cell with vacuum): from 31 s (60 atoms, 9 k-points, 7 steps) to 76 s (60 atoms, 6 k-points, 9 steps) on 16 vCPUs, summing to 3.5 min.", "r²SCAN+U single point with band energies, 2 runs (90 atoms, 12 k-points, bands at 29 k-points, cell with vacuum): 2.4 to 4.4 min each on 16 vCPUs (Intel Xeon).", "r²SCAN+U single point with band energies, 2 runs (30 atoms, bands at 1 k-point): 21 s (24 k-points) and 29 s (36 k-points) on 4 vCPUs (Intel Xeon).", "HSE06 single point with band energies (30 atoms, 36 k-points, bands at 3 k-points): 54 s on 16 vCPUs (Intel Xeon).", "HSE06 single point, 2 runs (60 atoms, 6 k-points, cell with vacuum): 61 s to 3.9 min each on 16 vCPUs.", "Together these used 20 vCPU-hours.", "These runs were for 4 cuts of its faces together."]}}